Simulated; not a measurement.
{"formula": "SbAs", "space_group": "R3m", "property": "relaxed structure and ground state", "method": {"name": "r²SCAN", "program": "dft", "spin_orbit_shift_from": {"band gap": "r²SCAN+SOC", "formation energy": "r²SCAN+SOC"}, "in_general": "The crystal is relaxed with density functional theory in a plane-wave PAW code, using r²SCAN, a meta-GGA functional, with spin. DFT starts from a learned potential's guess (PET-MAD or PET-OMat) where that lies near the starting structure, and from the starting structure too where the guess goes far. A few collinear magnetic orders are tried wherever a moment survives, and the relaxation keeps the starting symmetry unless such an order lowers it. All this is at 0 K, for perfectly ordered crystals, without zero-point energy, spin–orbit coupling, a Hubbard U or long-range dispersion forces.", "caveats": ["SbAs is usually described with Sb and As sharing the one site of arsenic's structure. This is an ordered model of it, in R3m."]}, "structure": {"cell": {"a": 4.06, "c": 11.23}, "sites": [["Sb", "3a", 0, 0, 0.232], ["As", "3a", 0, 0, 0.7752]], "relaxed_in": "r²SCAN", "starting_structure": "a guess, made by ordering Sb and As on the sites of arsenic's structure, in the cell of an entry of the Crystallography Open Database", "before_relaxation": {"space_group": "R3m", "cell": {"a": 4.025, "c": 10.837}, "sites": [["Sb", "3a", 0, 0, 0.232], ["As", "3a", 0, 0, 0.768]]}}, "values": {"volume_Å3_per_atom": 26.72, "density_g_per_cm3": 6.11, "formation_energy_eV_per_atom": -0.001, "cohesive_energy_eV_per_atom": 2.71, "band_gap_eV": 0.0, "formation_energy_with_spin_orbit_eV_per_atom": 0.001, "band_gap_with_spin_orbit_eV": 0.0, "magnetic_order": "none"}, "notes_on_the_results": {"notes": ["Relaxed SbAs: space group R3m, 2 atoms in the primitive cell, 26.72 Å³ per atom, 6.11 g/cm³", "Neighbours: Sb has 6 As (3 at 2.72 and 3 at 3.32 Å) [SbAs₃ trigonal pyramid]. As has 6 Sb (3 at 2.72 and 3 at 3.32 Å).", "The strongest bonds, judged by their lengths, form layers, and the shortest contact between those is Sb–As at 3.32 Å. The longer bonds between the layers would make it count as three-dimensional if all were about 0.1 Å shorter, so calling it layered says little about how firmly the layers hold.", "Formation energy: −0.001 eV per atom, from rhombohedral Sb (space group R-3m) and black As (space group Cmce, not its usual form).", "Magnetism: no moments survive from a start with parallel spins.", "Band gap (r²SCAN): none, as the valence and conduction bands overlap, by at least 0.53 eV. The density of states at the Fermi level, averaged over about 0.1 eV, is 0.10 per eV per atom.", "Band gap in r²SCAN, with spin–orbit coupling: none, as the valence and conduction bands overlap by at least 0.45 eV. Without it there is none, as they overlap by at least 0.53 eV. The two overlaps come from different k-points, so a change in them needn't all be the coupling's. The coupling lowers the density of states at the Fermi level by 0.01 per eV per atom, to 0.09.", "In r²SCAN the coupling raises the formation energy by 0.002 eV per atom, to 0.001."]}, "run_times": {"this_calculation": ["The learned potential PET-MAD, first guess at the structure, which DFT may not use (2 atoms): 29 s on 4 vCPUs (AMD EPYC).", "r²SCAN single point, 3 runs (2 atoms): from 3 s (6×6×6 k-mesh, light settings) to 6 s (196 k-points, spin-polarised) on 4 vCPUs (AMD EPYC), summing to 13 s.", "r²SCAN relaxation, 2 runs (2 atoms, 7 steps): 11 s (7×7×7 k-mesh) and 14 s (9×9×9 k-mesh) on 4 vCPUs (AMD EPYC).", "r²SCAN relaxation (2 atoms, 16×16×16 k-mesh, 5 steps): 7 s on 16 vCPUs (AMD EPYC).", "r²SCAN single point with band energies, 4 runs (2 atoms, 800 k-points): from 4 s (bands at 52 k-points) to 16 s (bands at 1,486 k-points) on 4 vCPUs, summing to 43 s.", "r²SCAN single point with density of states (2 atoms, 14×14×14 k-mesh): 25 s on 4 vCPUs (Intel Xeon).", "r²SCAN+SOC single point with density of states (2 atoms, 14×14×14 k-mesh): 13 s on 16 vCPUs (AMD EPYC).", "r²SCAN+SOC single point with band energies (2 atoms, 14×14×14 k-mesh, bands at 10 k-points): 9 s on 16 vCPUs (AMD EPYC).", "Together these used 17 vCPU-minutes."]}}